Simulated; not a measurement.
{"step": "C2H5* + O* → C2H4* + OH*", "face": "Cu(111)", "about": "Part of a network of reactions for the thermal atomic layer deposition of Cu on itself. The slab was cut from the crystal at rev-vdW-DF2's lattice (a = 3.608 Å), and is 6.2 Å thick, with its lowest 50% of atoms held. In rev-vdW-DF2's tests of this slab with Cl, CO and an adatom, a finer k-mesh than the energies' moved an energy of adsorption by up to 0.02 eV (1.4%), a wider cell (where the site was the same) by 0.03 eV (2.2%), and more held layers by 0.04 eV (3.0%), where the percentages are of those energies' mean size.", "method": "Plane-wave PAW DFT in our DFT code. rev-vdW-DF2 made the structures and vibrations, from starts that learned potentials proposed, and r²SCAN+rVV10, optB88-vdW and RPBE are single points on those structures. optB88-vdW is close kin to rev-vdW-DF2, so their agreement shows little, and RPBE has no dispersion, so it binds large fragments too weakly. A star marks what is adsorbed. Each fragment is alone in its cell on a clean face, where a film that grows is crowded and rough. Energies are electronic, with no zero-point energy unless they say so. The slab is Cu64, with its lowest 32 atoms held, in a cell of 0.90 nm² by 22.5 Å, with a dipole correction. Its k-mesh is 2×2 shifted for structures and 4×4 shifted for energies, which are extrapolated from a Gaussian smearing of 0.2 eV. Each energy had a search for lower electronic states. rev-vdW-DF2's also tested for a magnet, and the other methods have spin only where it found one. Wavenumbers are with the slab held still, so by the reduced mass the stretch of a bond to one of its atoms is too low, by up to about half where that atom is much the lighter. Reactants and products are each at their lowest found, and apart, from runs that aren't among those timed here. Atoms count as bonded within 1.22 times the sum of their covalent radii plus 0.1 Å, and hollows of different stacking aren't told apart.", "search": "The learned potential PET-MAD began 18 scans and 40 guesses with the bonds half made, and refined the lowest, which it also tried at 24 other places. Another learned potential climbed from 32 copies of the lowest tops. DFT tried 4 of the lowest paths, and a lower one may exist. Moves between sites and conformers are taken to be faster than the step. One calculator jumped between all these structures, which is the likely cause of any warning on its trajectory's energy.", "known_errors": ["Against 15 barriers of small molecules on Ru, Rh, Ir and NiAl, derived from measurements (three are those of functionals that match molecular beams, one of them RPBE), the mean absolute error was 0.41 eV (46% of the mean size) in rev-vdW-DF2, 0.50 (55%) in r²SCAN+rVV10, 0.35 (39%) in optB88-vdW and 0.16 (18%) in RPBE. On average rev-vdW-DF2 put the 7 from the gas 0.56 eV (77%) too low, the 5 splittings on the surface 0.29 eV (31%) too low and the 3 recombinations 0.28 eV (22%) too high. In rev-vdW-DF2, 29 differences between them of over 0.2 eV (0.87 on average) were 58% off, and 86% had the right sign. So rev-vdW-DF2 missed our pass mark (0.2 eV and 25%, with differences under 50% off and 85% right in sign). RPBE met it. Trends between faces are barely tested. No measured case had a halogen, a precursor or a large ligand, or was on Mo or a silicide.", "A random 162 steps were searched again on PET-MAD alone, about three times as hard and from another seed. In rev-vdW-DF2 its top was over 0.1 eV lower (about 14% of a typical barrier) in 24, and that much higher in 11. Only 10 of the lower ones were converged saddles that lead to the products, and those were at most 0.5 eV lower.", "As a test of the program alone, VASP made r²SCAN+rVV10 single points on the same structures for 1099 steps of smaller fragments without spin. Its barriers differed from our DFT code's by a mean 0.004 eV (0.6% of their mean size), and by at most 0.03."], "outcome": "The top is a saddle that was converged on DFT's forces, with a negative curvature along its mode. DFT relaxations from its two sides gave the structures before and after it. Those could stop at 0.05 eV/Å, so either may be a shelf and no true minimum.", "top_above_the_reactants_eV": {"rev-vdW-DF2": 0.58, "r²SCAN+rVV10": 0.77, "optB88-vdW": 0.58, "RPBE": 0.55, "range": "0.22 eV, 35% of their mean size (0.19 eV without RPBE)"}, "reaction_energy_eV": {"rev-vdW-DF2": -0.46, "r²SCAN+rVV10": -0.47, "optB88-vdW": -0.46, "RPBE": -0.38, "range": "0.09 eV, 20% of their mean size (0.01 eV without RPBE)", "signs": "agree"}, "rates": {"about": "By transition-state theory, at kT/h over the highest in free energy of the top and the two sides, with no tunnelling, diffusion or count of equivalent paths. Where two fragments meet, a constant is per site, and is to be multiplied by both coverages. The adsorbate's atoms vibrate harmonically on a rigid slab, with imaginary modes and those under 50 cm⁻¹ raised to that, which understates the entropy of what is loosely bound.", "°C": [200, 300, 400], "forward": {"rev-vdW-DF2_zero_point_change_to_the_top_eV": -0.13, "rev-vdW-DF2_prefactor_over_the_top_at_300_°C_per_s": "4.3e+12", "log10_rate_constant_per_s": {"rev-vdW-DF2": [7.7, 8.6, 9.3], "r²SCAN+rVV10": [5.7, 7.0, 7.8], "optB88-vdW": [7.7, 8.6, 9.3], "RPBE": [8.0, 8.9, 9.5], "range": [2.3, 1.9, 1.7], "range_without_RPBE": [2.0, 1.6, 1.5]}}, "backward": {"rev-vdW-DF2_zero_point_change_to_the_top_eV": -0.13, "rev-vdW-DF2_prefactor_over_the_top_at_300_°C_per_s": "1.7e+12", "log10_rate_constant_per_s": {"rev-vdW-DF2": [2.4, 4.1, 5.3], "r²SCAN+rVV10": [0.3, 2.4, 3.8], "optB88-vdW": [2.5, 4.2, 5.4], "RPBE": [3.6, 5.1, 6.2], "range": [3.3, 2.7, 2.4], "range_without_RPBE": [2.2, 1.8, 1.6]}}}, "in_rev-vdW-DF2": {"apart": {"C2H5*": "C to 2 Cu", "O*": "O to 3 Cu", "C2H4*": "C to 1 Cu (×2)", "OH*": "O to 3 Cu"}, "along_the_path": {"before": {"eV_against_the_top_on_the_structures_mesh": -0.6, "parting_C4–H6_Å": 1.1, "forming_H6–O8_Å": 2.72, "bonded": "C to 2 Cu; O to 3 Cu"}, "top": {"eV_against_the_top_on_the_structures_mesh": 0.0, "parting_C4–H6_Å": 1.28, "forming_H6–O8_Å": 1.31, "bonded": "C to 1 Cu; O to 3 Cu"}, "after": {"eV_against_the_top_on_the_structures_mesh": -0.84, "parting_C4–H6_Å": 2.26, "forming_H6–O8_Å": 0.98, "bonded": "O to 3 Cu"}}, "at_the_top": {"bonds_to_the_slab_Å": {"C1–Cu(s)": [2.24], "O8–Cu(s)": [1.94, 1.94, 1.98]}, "own_bonds_Å": {"C1–H2": 1.09, "C1–H3": 1.09, "C1–C4": 1.43, "C4–H5": 1.1, "C4–H6": 1.28, "C4–H7": 1.1}, "bader_charge_e": -0.79, "bader_charges_e": {"C1": -0.14, "H2": 0.03, "H3": 0.03, "C4": -0.13, "H5": 0.03, "H6": 0.34, "H7": 0.03, "O8": -0.99}, "work_function_eV": {"clean": 5.02, "with_it": 4.61}, "d_band_centre_of_the_bonded_atoms_when_clean_eV": -2.44, "largest_move_of_a_slab_atom_Å": 0.21, "wavenumbers_cm-1": "1159i 64 92 109 209 313 332 366 432 656 662 872 883 974 1153 1161 1286 1291 1386 1445 2957 3012 3042 3093", "structure_Å": "C1 0.00 0.00 2.43; H2 0.06 -1.09 2.47; H3 0.97 0.50 2.47; C4 -1.11 0.64 3.06; H5 -0.88 1.57 3.60; H6 -1.95 1.12 2.22; H7 -1.80 -0.03 3.60; O8 -2.67 1.54 1.21; Cu(s) -0.16 0.09 0.20; Cu(s) -4.09 2.36 0.10; Cu(s) -2.77 0.03 0.00; Cu(s) -1.41 2.38 0.00"}}, "run_times": ["a search for a fragment's poses with the learned potential PET-MAD (71 atoms): 153 s on 16 vCPUs (AMD EPYC).", "a search for a step's saddles with the learned potential PET-MAD (72 atoms): 713 s on 16 vCPUs (Intel Xeon).", "rev-vdW-DF2 search for a saddle and its ends in our DFT code, with the learned potential PET-MAD choosing the steps, 2 runs (72 atoms): 688 to 996 s each on 16 vCPUs (Intel Xeon).", "rev-vdW-DF2 relaxation of a slab in our DFT code (64 atoms): 33 s on 16 vCPUs (AMD EPYC).", "rev-vdW-DF2 single point on a slab in our DFT code, with a search for lower electronic states, 3 runs (64 to 72 atoms): 61 to 342 s each on 16 vCPUs (AMD EPYC, Intel Xeon).", "r²SCAN+rVV10 single point on a slab in our DFT code, with a search for lower electronic states, 2 runs (64 to 72 atoms): 156 to 347 s each on 16 vCPUs (AMD EPYC).", "optB88-vdW single point on a slab in our DFT code, with a search for lower electronic states, 2 runs (64 to 72 atoms): 51 to 67 s each on 16 vCPUs (AMD EPYC).", "RPBE single point on a slab in our DFT code, with a search for lower electronic states, 2 runs (64 to 72 atoms): 42 to 79 s each on 16 vCPUs (AMD EPYC).", "searches for saddles and their ends with a learned potential, and not DFT (72 atoms): 16 s on one shared H100.", "rev-vdW-DF2 force constants of an adsorbate by finite differences in our DFT code, 2 runs (72 atoms): 349 to 1,147 s each on 16 vCPUs (AMD EPYC, Intel Xeon)."]}